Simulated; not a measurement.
{"formula": "Cs2GeCl5F", "space_group": "I4mm", "property": "refractive index and optical absorption", "method": {"name": "r²SCAN+rVV10 by independent particles, moved to HSE06's gap, without excitons, local fields, phonons or spin–orbit coupling", "program": "dft", "known_error": "In our tests on 54 crystals with direct gaps over 1.2 eV, it missed the refractive index measured below the gap by 3% on average, while Abbe numbers were about a quarter too high, and absorption near the edge was often only half the measured."}, "notes": ["The onsets share the error of HSE06's gap. In our tests on 31 oxides and halides of Zn, Cd, Ga, In, Ge, Sn or Sb, HSE06's gap was nearly always narrower than the measured one, by 0.55 eV on average.", "The remaining notes are on the crystal's structure and ground state.", "The gap of a halide in r²SCAN+rVV10 is typically 25 to 35% too narrow, by our tests."], "structure": {"cell": {"a": 7.065, "c": 10.162}, "sites": [["Cs", "4b", 0, 0.5, 0], ["Ge", "2a", 0, 0, 0.249], ["Cl", "2a", 0, 0, 0.4774], ["Cl", "8c", 0.2314, 0.2314, 0.2481], ["F", "2a", 0, 0, 0.0723]], "relaxed_in": "r²SCAN+rVV10", "starting_structure": "a calculated one from the Alexandria database"}, "values": {"refractive_index_at_long_wavelengths": 1.7, "electronic_permittivity": 2.91, "refractive_index_at_589_nm": 1.73, "refractive_index_at_589_nm_by_polarisation": {"across c": 1.74, "along c": 1.71}, "birefringence_at_long_wavelengths": 0.025, "birefringence_at_589_nm": 0.028, "abbe_number": 39, "onset_of_direct_absorption_at_1_per_μm_eV": 4.4, "onset_above_band_gap_eV": 0.53, "onset_of_direct_absorption_at_10_per_μm_eV": 5.0, "direct_absorption_at_589_nm_per_μm": 0, "efficiency_of_an_ideal_solar_cell_0.5_μm_thick_by_direct_absorption_percent": 0.0}, "ground_state": {"method": "r²SCAN+rVV10", "program": "dft", "energy_above_hull_meV_per_atom": 17, "magnetic_order": "none"}, "notes_on_the_results": {"notes": ["Every transition is moved up by 0.96 eV, which makes the least direct gap 3.86 eV, as in HSE06. That is also its band gap.", "The transition across r²SCAN+rVV10's least direct gap, at Γ, is forbidden or nearly so: its Kane energy 2|p|²/m is under 0.01 eV. The first transition at that point whose mean Kane energy is 1 eV or more lies 0.58 eV higher.", "Direct absorption that is under 1 per μm, but can still matter in a thick piece, begins at the least direct gap of 3.86 eV.", "Some polarisation reaches 1 per μm at 4.27 eV, and at 4.44 eV all of them do, a spread of 0.17 eV. By axis, it is first reached at 4.27 eV across c and 4.44 eV along c.", "Up to 11 eV, the mean ε₂, smoothed by 0.1 eV, has peaks of 0.76 at 5.1 eV, 0.83 at 7.2 eV and 4.6 at 10.3 eV."]}, "run_times": {"this_property": ["HSE06 single point with band energies (9 atoms, 75 k-points, bands at 4 k-points): 16 s on 16 vCPUs (AMD EPYC).", "r²SCAN+rVV10 single point with independent-particle optics (9 atoms, 75 k-points, 83 bands, k·p interpolation between the k-points): 24 s on 4 vCPUs (AMD EPYC).", "r²SCAN+rVV10 single point with independent-particle optics (9 atoms, 75 k-points, 1 k-point for the optics, 20 empty bands): 18 s on 4 vCPUs (AMD EPYC).", "Together these used 7.1 vCPU-minutes."]}}